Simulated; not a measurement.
{"formula": "TaMo2", "space_group": "I4/mmm", "property": "orbital make-up of the electronic states", "method": {"name": "r²SCAN, with Löwdin's projections of the states", "program": "our DFT code", "known_error": "In our tests on 61 crystals, our DFT code and VASP agreed within 0.05 eV on a centre and 1 point on a share nine times in ten, but another choice of orbitals often changes a share by 10 to 60% of itself, and typically moves a centre by 0.1 eV, or by 0.3 for an early metal's d and 0.7 for a metal's p."}, "notes": ["Our DFT code projects the states on free atoms' orbitals, made orthogonal by Löwdin's method, and our own script averages over energy, so counts and shares are approximate.", "A shell's centre is the mean energy of the middle 80% of its filled states, over all its element's atoms, and its marks are the means around their 10% and 90% points. Its count includes its share of the bonds, so a formally empty shell has one too.", "Energies are from the Fermi level, and states are counted down to −17 eV. A shell may have gaps between its marks, so its centre is a mean and needn't be a level. Weight in a distant band can pull a mark far out, and the centre too.", "Densities of states are of both spins, and are converged to about 5%, except beside narrow peaks and in dips. Those at the Fermi level are averaged over about 0.1 eV, so beside a steep edge they take in its tail.", "The rest of the states lies in shells that aren't named, such as most elements' outer s, or in no orbital, as between the atoms. Most metals' empty p shells aren't projected on, so their neighbours' counts and shares take in part of that weight.", "These states are calculated without spin–orbit coupling, which would split Ta 5d."], "structure": {"cell": {"a": 3.188, "c": 9.633}, "sites": [["Ta", "2a", 0, 0, 0], ["Mo", "4e", 0, 0, 0.3292]], "relaxed_in": "r²SCAN", "starting_structure": "a calculated one from the Open Quantum Materials Database"}, "values": {"filled_shells": {"Ta 5d": {"electrons_per_atom": 3.9, "centre_eV": -2.4, "lower_mark_eV": -4.3, "upper_mark_eV": -0.7}, "Mo 4d": {"electrons_per_atom": 5.2, "centre_eV": -2.44, "lower_mark_eV": -4.3, "upper_mark_eV": -0.9}}, "states_at_the_fermi_level_per_eV_per_atom": 0.37, "mean_states_per_eV_per_atom_in_ranges_from_the_fermi_level": {"−1.5 to 0 eV": 1.03, "−0.3 to 0 eV": 0.41, "0 to 0.3 eV": 0.39, "0 to 1.5 eV": 0.56}, "shares_at_the_fermi_level_percent": {"Mo 4d": 51, "Ta 5d": 26, "the rest": 23}, "states_at_the_fermi_level_per_eV_per_atom_of_its_element": {"Ta 5d": 0.29, "Mo 4d": 0.28}}, "ground_state": {"method": "r²SCAN", "program": "our DFT code", "energy_above_hull_meV_per_atom": 0, "magnetic_order": "none"}, "notes_on_the_results": {"notes": ["Within 1.5 eV of the Fermi level the density of states, per eV and atom and averaged over about 0.1 eV, is highest (1.66) at −1.10 eV. It stays above half of that from −2.88 to −0.63 eV. Within 1.5 eV of the Fermi level it is lowest (0.37) at the Fermi level."]}, "run_times": {"this_property": ["Our DFT code, r²SCAN single point with density of states (3 atoms, 12×12×12 k-mesh, 22×22×22 k-mesh for the density of states): 21 s on 4 vCPUs (AMD EPYC)."]}}